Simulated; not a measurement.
{"title": "A matched pair for the selective deposition of Ru: Ru(tmm)(CO)₃, with aniline as the inhibitor, on Ru(0001) and on H-terminated SiC", "precursor": "Ru(tmm)(CO)₃ [tricarbonyl(trimethylenemethane)ruthenium]", "inhibitor": "aniline", "co-reactant": "H₂ [hydrogen]", "series": ["Selective deposition: Ru(tmm)(CO)₃ [tricarbonyl(trimethylenemethane)ruthenium], after aniline, on two surfaces. The first is bare Ru(0001), and the second is each member in turn"], "method": "Plane-wave PAW DFT, on periodic slabs. Learned potentials quenched any glass and proposed the poses and paths, and r²SCAN+rVV10 refined the lowest, so it gives the structures, bond lengths and charges. The other functionals' energies are single points on those structures, with hybrids only where the slab has a gap. A lower pose or path may exist, and only a few sorts of first reaction were searched. On a layer those were up to three sorts at what is left of the surface, and one attack on the inhibitor.", "known_errors": "Such calculations failed our test of whether they predict a measured selectivity. A kinetic rule, which we fixed beforehand, turned their energies into a call of growth on one surface, on the other, or with no selectivity. It was right for 22 of 50 published cases (44%), where always saying “no selectivity” is right for 25. Of the 25 selective cases it got 6 and had 3 backwards, and it called 9 of the other 25 selective. Where all the functionals agreed it was right for 19 of 38. On 24 further cases it got 11, as does that same guess. This tests the slabs, the energies and that rule together, and says nothing of any one energy's accuracy. The simpler comparisons of rates that are given here weren't tested themselves, and neither they nor the methods' agreement should be read as a forecast of whether or where a film grows. Each surface is one small, ideal patch, which is taken to stay as it is. A rate is that of the most reactive site that was found, however scarce, so a face with few such sites can seem as reactive as one with many. Steps, grain boundaries, dirt, later reactions, the precursor's decomposition in the gas and the growth of nuclei are left out, so a ratio of first steps' rates isn't a film's selectivity. This method's transition states missed our check against measurements: r²SCAN+rVV10 put 18 of 19, mostly of small molecules on silicon and metals, lower against the gas than experiments do, and was off by 0.38 eV on average (76% of their mean size, or 3.7 decades in a rate at 250 °C), and rev-vdW-DF2 by 0.30 eV (59%). A second check judged r²SCAN+rVV10's mean errors by pass marks that we fixed beforehand. Its measurements are mostly of small molecules, and its desorptions mostly of weakly bound ones, near 200 K. The 55 free-energy barriers to desorption from metals were 22% off, mostly too high, which passes, but is no better than guessing one value for all (rev-vdW-DF2 was 30% off, mostly too low, and misses). Without Au and Ag r²SCAN+rVV10's error is 32%, which would miss. The 31 on bare oxides and graphite were 18% off, which passes (rev-vdW-DF2 was 29% off, and misses). The 20 prefactors of desorption were 1.5 decades off, mostly too high, which only just passes, but is no better than guessing one value for all. The 16 free-energy barriers to a first reaction on metals were 26% off, mostly too low, which misses (rev-vdW-DF2 was 26% off, mostly too low, and misses). The 14 free-energy barriers to a layer's decomposition on metals were 51% off, mostly too high, which misses, and is no better than guessing one value for all (rev-vdW-DF2 was 50% off, and misses). The worst was four times too high, in a perfect layer that left its fragments no free site, and 3 more layers gave no value. The 10 chances that a precursor reacts at a collision were 4.2 decades off, too high in 8, which misses, and is no better than guessing one value for all (rev-vdW-DF2 was 4.0 decades off, too high in 8, and misses). About half of those references are our estimates from the dose that saturates a face, whereas the calculation is for its best site. The 12 chances that H₂ or CH₄ reacts at a collision with a metal were 1.6 decades off, too high in 12, which passes (rev-vdW-DF2 was 1.0 decades off, too high in 10, and passes). The 43 full layers' densities were 27% off, which misses. On metals the outcome was right for 42 of 43 molecules that react on heating, and 18 of 27 that leave whole, which misses. Another 5 of its slowest cases hadn't ended. No rate was checked for a precursor of Mo, Ru or Hf, on a native oxide, or for any precursor on a layer.", "definitions": "Energies are electronic ones, in eV, with no zero-point term. A binding energy, a top and a reaction energy count from the surface and the molecule apart, and are negative where they lie lower. A reaction's top is its highest saddle, or what stands in for one, and its products may lie higher still. Its barrier is that top above the whole molecule's bound state, as it's given. No barrier was searched between that state and the gas or a path's start, so the desorption barrier is taken as the binding's size. A reaction's values are those of the site where its path was followed, and its product may lie lower at another. A table of the fastest reaction's rates takes each method's own fastest at each temperature. But on a layer each reaction's way in from the gas was followed too, and gives the top where it's the harder step. A layer's loss counts from the intact layer, with any co-reactant apart. It's that of one of the better-held molecules, so a weaker one may go sooner, and the last ones later. A method that has no value for it is given r²SCAN+rVV10's in the fates. Those and the uptakes are a freshly dosed layer's, before any co-reactant. A star marks what is bound to the surface, and ·H a molecule or ligand that has taken up a hydrogen.", "rates": {"about": "Rates are by transition-state theory, from each named method's energies on r²SCAN+rVV10's structures, with a value for each temperature. The spread is the range of the methods' logarithms. rev-vdW-DF2 and optB88-vdW are close kin, so their agreement shows little. Gases are ideal, with their translation, rigid rotation, symmetry number and spin. Calculated vibrations are r²SCAN+rVV10's harmonic ones, of the whole molecule and of the surface's light atoms that it engages. A small imaginary one counts as real, and any under 50 cm⁻¹ is raised to that. Estimated vibrations come from a rule of ours, which turns a gas's rigid motions into soft vibrations and is fitted to calculated ones, so their prefactors are only typical ones. On 919 calculated states, most of them outside that fit, it misses the free energy's thermal part by 12% on average (about 13-fold in a rate at 280 °C), and by far more with bulky ligands, so it's shifted to match a like calculated state where there is one. For a bulky precursor that is bonded or reacting on an insulator's layer, that shift instead comes from fits of ours to how tightly its structure is held, made on about 4,000 calculated states. With each face left out in turn, they miss those states' thermal part by 5% on average (about threefold in a rate at 250 °C). They're less sure in the most crowded states, and at a top that is no saddle. On a conductor's layer the same fits are used, and are less sure, since they were made on insulators. They're corrected there by half of their mean miss on the clean face, for that precursor or else for others. Every site is taken to cover 0.2 nm², to match the calculated one, to ignore its neighbours and to trap each molecule that strikes it while it's empty. Desorption follows from that by detailed balance. “At once” marks a constant over kT/h, about 10¹³ s⁻¹, where this theory fails and no spread is given. A reaction's rate is how fast an unreacted site is converted for good, if that were its only reaction. A product can fall back until its by-product leaves, or until a further step uses it up, which is assumed to take a second. Only the time that a site spends unreacted is counted, so a rate can exceed that step's. A layer's group that leaves as a molecule counts as lost only once it's in the gas. An H atom that splits off an arriving molecule on a metal is assumed not to return. The rate includes the wait for a molecule, so it can't exceed the collisions, and methods that all reach that limit may still differ on the barrier. Tunnelling, other conformers and a weakly bound molecule's free gliding are left out, so the spread isn't the whole error. These are single steps on an ideal face, and not rates of growth.", "celsius": [150, 250, 350], "pressures_Pa": {"precursor": 10, "inhibitor": 100, "co-reactant": 100}}, "surfaces": {"Ru(0001)": {"is": "bare Ru(0001)", "work_function_eV": {"r²SCAN+rVV10": 5.15}}, "H-terminated SiC": {"is": "4H-SiC(0001), with one H on each top Si atom", "note": "It ends on a hexagonally stacked bilayer, which is one of this polytype's two sorts of terrace.", "slab's_band_edges_from_the_vacuum_eV": {"r²SCAN+rVV10": {"highest_filled": -6.14, "lowest_empty": -3.3}, "HSE06-D3(BJ)": {"highest_filled": -6.51, "lowest_empty": -3.08}}}}, "precursor_on_the_clean_surfaces": {"Ru(0001)": {"cell": "1.01 nm², 64 atoms before the gas, 3×3 k-points and 540 eV", "doubts": ["Some of these results are doubtful; see the notes after them."], "whole_molecule": {"held_by": "10 bonds between its C and the face's Ru, 3 bonds between its Ru and the face's Ru and 1 bond between its O and the face's Ru", "shortest_distances_Å": {"its C to the face's Ru": 2.0, "its Ru to the face's Ru": 2.66, "its O to the face's Ru": 2.19}, "its_most_stretched_bond": "Ru–C, by 61%", "bader_charge_of_the_bound_molecule_e": -1.39, "binding_energy_eV": {"r²SCAN+rVV10": -4.17, "rev-vdW-DF2": -3.54, "optB88-vdW": -3.2, "spread": "0.97 eV (23%)"}, "vibrations": "calculated", "desorption": {"log10_prefactor_per_second_at_250_C": 18.9, "log10_rate_constant_per_second": {"r²SCAN+rVV10": [-32.3, -22.5, -15.8], "rev-vdW-DF2": [-24.7, -16.3, -10.7], "optB88-vdW": [-20.7, -13.1, -8.0], "spread": [11.6, 9.4, 7.8]}}}, "fastest_reaction_by_r²SCAN+rVV10_at_250_C": {"equation": "Ru(tmm)(CO)₃ → C₇H₅O₃Ru* + H*, by C–H scission", "doubts": ["Its top is the highest structure on the lowest way through all that DFT's search calculated, and may be no true saddle.", "Some of these results are doubtful; see the notes after them."], "sort": "scission of one of its C–H bonds", "lengths_at_its_top_Å": {"C–H, parting": 1.57}, "bader_charge_of_the_gas's_atoms_at_its_end_e": -1.74, "barrier_eV": {"r²SCAN+rVV10": 0.26, "rev-vdW-DF2": 0.26, "optB88-vdW": 0.31, "spread": "0.05 eV (19%)"}, "top_eV": {"r²SCAN+rVV10": -3.91, "rev-vdW-DF2": -3.27, "optB88-vdW": -2.89, "spread": "1.02 eV (26%)"}, "reaction_energy_eV": {"r²SCAN+rVV10": -4.55, "rev-vdW-DF2": -3.88, "optB88-vdW": -3.49, "spread": "1.06 eV (23%)"}, "vibrations": "calculated", "log10_prefactor_per_second_at_250_C": 13.1, "notes_on_the_results": {"doubts": ["An approximate top stands in for its transition state, so its rate is rough."]}}, "log10_rate_of_the_fastest_reaction_per_site_per_second": {"r²SCAN+rVV10": [4.2, 4.2, 4.1], "rev-vdW-DF2": [4.2, 4.2, 4.1], "optB88-vdW": [4.2, 4.2, 4.1], "spread": [0.0, 0.0, 0.0]}, "other_reactions": [{"equation": "Ru(tmm)(CO)₃ → Ru(tmm)(CO)₂* + CO*", "doubts": ["Some of these results are doubtful; see the notes after them."], "r²SCAN+rVV10": {"top_eV": -3.94, "reaction_energy_eV": -4.26}, "notes_on_the_results": {"doubts": ["At 250 °C its product mostly falls back.", "Its top has no imaginary vibration among the atoms that were moved, so it's very flat, or needs more of the face to move.", "Its reaction energy is that of a lower form of the product, to which no way was calculated."]}}], "notes_on_the_results": {"doubts": ["The bound molecule has a bond far longer than in the gas (Ru–C, by 61%), so it's only loosely called whole. Its binding, and the barriers that count from it, are those of a molecule that has already opened or partly come apart."]}}, "H-terminated SiC": {"cell": "0.98 nm², 120 atoms before the gas, 1×1 k-points and 540 eV", "whole_molecule": {"held_by": "no bond or hydrogen bond, going by distances", "shortest_distances_Å": {"its O to the face's H": 2.75}, "bader_charge_of_the_bound_molecule_e": -0.02, "binding_energy_eV": {"r²SCAN+rVV10": -0.34, "rev-vdW-DF2": -0.31, "optB88-vdW": -0.46, "HSE06-D3(BJ)": -0.45, "ωB97M-V": -0.42, "spread": "0.15 eV (44%)"}, "vibrations": "calculated", "desorption": {"log10_rate_constant_per_second": {"r²SCAN+rVV10": ["at once", "at once", "at once"], "rev-vdW-DF2": ["at once", "at once", "at once"], "optB88-vdW": [12.6, "at once", "at once"], "HSE06-D3(BJ)": [12.6, "at once", "at once"], "ωB97M-V": ["at once", "at once", "at once"]}}}, "fastest_reaction_by_r²SCAN+rVV10_at_250_C": {"equation": "Ru(tmm)(CO)₃ → Ru(tmm)(CO)₂* + CO", "sort": "loss of its CO to the gas", "lengths_at_its_top_Å": {"Ru–C, parting": 3.22}, "barrier_eV": {"r²SCAN+rVV10": 1.95, "rev-vdW-DF2": 1.9, "optB88-vdW": 1.79, "HSE06-D3(BJ)": 1.9, "ωB97M-V": 2.08, "spread": "0.29 eV (15%)"}, "top_eV": {"r²SCAN+rVV10": 1.61, "rev-vdW-DF2": 1.59, "optB88-vdW": 1.33, "HSE06-D3(BJ)": 1.45, "ωB97M-V": 1.66, "spread": "0.33 eV (20%)"}, "reaction_energy_with_the_by_product_in_the_gas_eV": {"r²SCAN+rVV10": 1.19, "rev-vdW-DF2": 1.18, "optB88-vdW": 0.98, "HSE06-D3(BJ)": 0.92, "ωB97M-V": 0.81, "spread": "0.38 eV (32%)"}, "desorption_barrier_of_the_by_product_eV": {"r²SCAN+rVV10": 0.13, "rev-vdW-DF2": 0.14, "optB88-vdW": 0.2, "HSE06-D3(BJ)": 0.17, "ωB97M-V": 0.15, "spread": "0.07 eV (54%)"}, "vibrations": "calculated", "log10_prefactor_per_second_at_250_C": 14.1}, "log10_rate_of_the_fastest_reaction_per_site_per_second": {"r²SCAN+rVV10": [-18.7, -14.9, -12.3], "rev-vdW-DF2": [-18.4, -14.7, -12.1], "optB88-vdW": [-15.4, -12.2, -10.0], "HSE06-D3(BJ)": [-16.8, -13.3, -11.0], "ωB97M-V": [-19.3, -15.4, -12.7], "spread": [3.9, 3.2, 2.7]}, "other_reactions": [{"equation": "Si–H* + Ru(tmm)(CO)₃ → Si–Ru(CO)₃(tmm·H)*", "r²SCAN+rVV10": {"top_eV": 1.8, "reaction_energy_eV": -0.01}}]}}, "inhibitor_on_the_clean_surfaces": {"Ru(0001)": {"cell": "1.01 nm², 64 atoms before the gas, 3×3 k-points and 510 eV", "whole_molecule": {"held_by": "3 bonds between its C and the face's Ru and 1 bond between its N and the face's Ru", "shortest_distances_Å": {"its C to the face's Ru": 2.15, "its N to the face's Ru": 2.21}, "its_most_stretched_bond": "C–C, by 4%", "bader_charge_of_the_bound_molecule_e": -0.29, "binding_energy_eV": {"r²SCAN+rVV10": -3.48, "rev-vdW-DF2": -3.03, "optB88-vdW": -2.75, "spread": "0.73 eV (21%)"}, "vibrations": "calculated", "desorption": {"log10_prefactor_per_second_at_250_C": 19.0, "log10_rate_constant_per_second": {"r²SCAN+rVV10": [-22.2, -14.3, -8.9], "rev-vdW-DF2": [-16.8, -10.0, -5.3], "optB88-vdW": [-13.5, -7.2, -3.0], "spread": [8.7, 7.1, 5.9]}}}, "fastest_reaction_by_r²SCAN+rVV10_at_250_C": {"equation": "aniline → NHPh* + H*, by N–H scission", "doubts": ["Some of these results are doubtful; see the notes after them."], "sort": "scission of its N–H bond", "lengths_at_its_top_Å": {"N–H, parting": 1.45}, "bader_charge_of_the_gas's_atoms_at_its_end_e": -1.01, "barrier_eV": {"r²SCAN+rVV10": 0.95, "rev-vdW-DF2": 0.91, "optB88-vdW": 0.94, "spread": "0.04 eV (4%)"}, "top_eV": {"r²SCAN+rVV10": -2.53, "rev-vdW-DF2": -2.12, "optB88-vdW": -1.8, "spread": "0.73 eV (29%)"}, "reaction_energy_eV": {"r²SCAN+rVV10": -3.47, "rev-vdW-DF2": -3.03, "optB88-vdW": -2.73, "spread": "0.74 eV (21%)"}, "vibrations": "calculated and estimated", "log10_prefactor_per_second_at_250_C": 13.3, "notes_on_the_results": {"doubts": ["By r²SCAN+rVV10 at 250 °C its H could return within a second, so its rate holds only if that H is carried off.", "Its reaction energy is that of a lower form of the product, to which no way was calculated."]}}, "log10_rate_of_the_fastest_reaction_per_site_per_second": {"r²SCAN+rVV10": [4.1, 5.3, 5.3], "rev-vdW-DF2": [4.6, 5.3, 5.3], "optB88-vdW": [4.2, 5.3, 5.3], "spread": [0.5, 0.0, 0.0]}, "other_reactions": [{"equation": "aniline → C₆H₆N* + H*, by C–H scission", "r²SCAN+rVV10": {"top_eV": -2.55, "reaction_energy_eV": -3.14}}]}, "H-terminated SiC": {"cell": "0.98 nm², 120 atoms before the gas, 1×1 k-points and 510 eV", "whole_molecule": {"held_by": "no bond or hydrogen bond, going by distances", "shortest_distances_Å": {"its C to the face's H": 2.81}, "bader_charge_of_the_bound_molecule_e": 0.01, "binding_energy_eV": {"r²SCAN+rVV10": -0.46, "rev-vdW-DF2": -0.43, "optB88-vdW": -0.57, "HSE06-D3(BJ)": -0.58, "ωB97M-V": -0.57, "spread": "0.15 eV (33%)"}, "vibrations": "calculated", "desorption": {"log10_prefactor_per_second_at_250_C": 16.4, "log10_rate_constant_per_second": {"r²SCAN+rVV10": [12.2, 13.0, "at once"], "rev-vdW-DF2": [12.6, "at once", "at once"], "optB88-vdW": [10.8, 11.9, 12.6], "HSE06-D3(BJ)": [10.7, 11.8, 12.5], "ωB97M-V": [10.9, 12.0, 12.7], "spread": [1.9, null, null]}}}, "fastest_reaction_by_r²SCAN+rVV10_at_250_C": {"equation": "Si–H* + aniline → Si–NHPh* + H₂", "sort": "coupling of its N–H with the face's Si–H, which frees H₂", "lengths_at_its_top_Å": {"Si–H, parting": 2.46, "N–H, parting": 1.15, "H–H, forming": 1.15, "N–Si, forming": 1.9}, "barrier_eV": {"r²SCAN+rVV10": 2.05, "rev-vdW-DF2": 2.02, "optB88-vdW": 2.15, "HSE06-D3(BJ)": 1.96, "ωB97M-V": 2.19, "spread": "0.23 eV (11%)"}, "top_eV": {"r²SCAN+rVV10": 1.59, "rev-vdW-DF2": 1.59, "optB88-vdW": 1.57, "HSE06-D3(BJ)": 1.38, "ωB97M-V": 1.62, "spread": "0.24 eV (15%)"}, "reaction_energy_with_the_by_product_in_the_gas_eV": {"r²SCAN+rVV10": -0.29, "rev-vdW-DF2": -0.27, "optB88-vdW": -0.39, "HSE06-D3(BJ)": -0.38, "ωB97M-V": -0.41, "spread": "0.14 eV (48%)"}, "desorption_barrier_of_the_by_product_eV": {"r²SCAN+rVV10": 0.05, "rev-vdW-DF2": 0.06, "optB88-vdW": 0.08, "HSE06-D3(BJ)": 0.07, "ωB97M-V": 0.06, "spread": "0.03 eV"}, "vibrations": "calculated", "log10_prefactor_per_second_at_250_C": 11.3}, "log10_rate_of_the_fastest_reaction_per_site_per_second": {"r²SCAN+rVV10": [-18.6, -15.1, -12.6], "rev-vdW-DF2": [-18.6, -15.1, -12.6], "optB88-vdW": [-18.4, -14.9, -12.5], "HSE06-D3(BJ)": [-16.1, -13.0, -10.9], "ωB97M-V": [-18.9, -15.3, -12.8], "spread": [2.8, 2.3, 1.9]}}}, "inhibitor_layers": {"Ru(0001)": {"form": "a layer of C₆H₆N from aniline, held by N–Ru and C–Ru bonds (aniline → C₆H₆N* + ½ H₂)", "molecules_in_the_cell": 3, "molecules_per_nm2": 1.9, "height_Å": 2.6, "bonds_to_the_face": {"N–Ru": {"for_each_molecule": 1.0, "mean_Å": 2.14}, "C–Ru": {"for_each_molecule": 4.7, "mean_Å": 2.28}}, "share_of_the_face_hidden_from_above": 0.74, "widest_opening_from_above_Å": 3.6, "widest_opening_with_one_missing_Å": 6.8, "energy_of_adding_the_first_eV": {"r²SCAN+rVV10": -2.85, "rev-vdW-DF2": -2.47, "optB88-vdW": -2.26, "spread": "0.59 eV (21%)"}, "loss_by_H₂": {"equation": "C₆H₆N* + H₂ → aniline + H*", "doubts": ["Some of these results are doubtful; see the notes after them."], "top_eV": {"rev-vdW-DF2": -0.07, "optB88-vdW": 0.04}, "note": "In r²SCAN+rVV10 its top is crossed far faster than this, and the rate is set by the escape of what leaves.", "reaction_energy_with_the_by_product_adsorbed_eV": {"rev-vdW-DF2": -0.86, "optB88-vdW": -0.77}, "reaction_energy_with_the_by_product_in_the_gas_eV": {"r²SCAN+rVV10": 1.84, "rev-vdW-DF2": 1.58, "optB88-vdW": 1.45, "spread": "0.39 eV (21%)"}, "vibrations": "calculated", "log10_rate_per_molecule_per_second": {"r²SCAN+rVV10": [-14.5, -9.3, -6.3], "rev-vdW-DF2": [-10.7, -6.8, -4.2], "optB88-vdW": [-9.2, -5.6, -3.2], "spread": [5.3, 3.7, 3.1]}, "notes_on_the_results": {"doubts": ["The layer is crowded, in that its weakest molecule gains 0.5 eV less than a lone one in r²SCAN+rVV10. Any one molecule's loss can relieve that, so a fast loss may only thin the layer."]}}}, "H-terminated SiC": {"no_layer": "No layer was built, since by r²SCAN+rVV10 the whole molecule leaves within a second even at 100 °C, and no reaction that was found would leave a lasting product within an hour at 1 kPa and up to 400 °C."}}, "precursor_on_a_full_layer": {"Ru(0001)": {"cell": "1.57 nm², with 139 atoms in the slab and its layer, 2×2 k-points and a cutoff of 540 eV", "not_searched": ["No further reaction was searched, since in the learned potential the precursor reacts freely with the face itself."], "whole_molecule": {"held_by": "bonding of its C to the face's Ru, bonding of its Ru to the face's Ru, bonding of its O to the face's Ru and hydrogen bonding of its O to an inhibitor's H", "shortest_distances_Å": {"its C to the face's Ru": 1.94}, "height_of_its_Ru_above_the_undisturbed_layer's_highest_heavy_atom_Å": 0.1, "bader_charge_of_the_bound_molecule_e": -1.5, "binding_energy_eV": {"r²SCAN+rVV10": -3.82, "rev-vdW-DF2": -3.33, "optB88-vdW": -3.19, "spread": "0.63 eV (16%)"}, "vibrations": "estimated", "desorption": {"log10_prefactor_per_second_at_250_C": 20.4, "log10_rate_constant_per_second": {"r²SCAN+rVV10": [-24.7, -16.1, -10.2], "rev-vdW-DF2": [-18.9, -11.3, -6.3], "optB88-vdW": [-17.1, -9.9, -5.1], "spread": [7.6, 6.2, 5.1]}}}, "fastest_reaction_by_r²SCAN+rVV10_at_250_C": {"equation": "Ru(tmm)(CO)₃ → Ru(tmm)(CO)₂* + CO*", "doubts": ["Some of these results are doubtful; see the notes after them."], "sort": "scission of its Ru–CO bond", "lengths_at_its_top_Å": {"Ru–C, parting": 2.75}, "barrier_eV": {"r²SCAN+rVV10": 0.11, "rev-vdW-DF2": 0.12, "optB88-vdW": 0.13, "spread": "0.02 eV (18%)"}, "top_eV": {"r²SCAN+rVV10": -3.72, "rev-vdW-DF2": -3.21, "optB88-vdW": -3.06, "spread": "0.66 eV (18%)"}, "reaction_energy_eV": {"r²SCAN+rVV10": -4.05, "rev-vdW-DF2": -3.57, "optB88-vdW": -3.37, "spread": "0.68 eV (17%)"}, "vibrations": "estimated", "log10_prefactor_per_second_at_250_C": 12.9, "notes_on_the_results": {"doubts": ["By r²SCAN+rVV10 at 250 °C its product mostly falls back, so its rate rests on the assumed further step, and would be higher if that is quicker."]}}, "log10_rate_of_the_fastest_reaction_per_site_per_second": {"r²SCAN+rVV10": [2.9, 2.4, 2.0], "rev-vdW-DF2": [2.9, 2.4, 2.1], "optB88-vdW": [2.3, 1.9, 1.6], "spread": [0.6, 0.5, 0.5]}}}, "precursor_on_a_layer_with_one_molecule_missing": {"Ru(0001)": {"cell": "1.57 nm², with 126 atoms in the slab and its layer, 2×2 k-points and a cutoff of 540 eV", "not_searched": ["No further reaction was searched, since in the learned potential the precursor reacts freely with the face itself."], "whole_molecule": {"held_by": "bonding of its C to the face's Ru, bonding of its Ru to the face's Ru and bonding of its O to the face's Ru", "shortest_distances_Å": {"its C to the face's Ru": 1.94}, "height_of_its_Ru_above_the_undisturbed_layer's_highest_heavy_atom_Å": 0.1, "bader_charge_of_the_bound_molecule_e": -1.24, "binding_energy_eV": {"r²SCAN+rVV10": -4.12, "rev-vdW-DF2": -3.48, "optB88-vdW": -3.31, "spread": "0.81 eV (20%)"}, "vibrations": "estimated", "desorption": {"log10_prefactor_per_second_at_250_C": 18.9, "log10_rate_constant_per_second": {"r²SCAN+rVV10": [-30.0, -20.6, -14.3], "rev-vdW-DF2": [-22.3, -14.4, -9.1], "optB88-vdW": [-20.3, -12.8, -7.7], "spread": [9.7, 7.8, 6.6]}}}, "fastest_reaction_by_r²SCAN+rVV10_at_250_C": {"equation": "Ru(tmm)(CO)₃ → Ru(tmm)(CO)₂* + CO*", "doubts": ["Some of these results are doubtful; see the notes after them."], "sort": "scission of its Ru–CO bond", "lengths_at_its_top_Å": {"Ru–C, parting": 2.36}, "barrier_eV": {"r²SCAN+rVV10": 0.18, "rev-vdW-DF2": 0.15, "optB88-vdW": 0.12, "spread": "0.06 eV (33%)"}, "top_eV": {"r²SCAN+rVV10": -3.94, "rev-vdW-DF2": -3.33, "optB88-vdW": -3.19, "spread": "0.75 eV (19%)"}, "reaction_energy_eV": {"r²SCAN+rVV10": -4.14, "rev-vdW-DF2": -3.57, "optB88-vdW": -3.38, "spread": "0.76 eV (18%)"}, "vibrations": "estimated", "log10_prefactor_per_second_at_250_C": 12.9, "notes_on_the_results": {"doubts": ["By r²SCAN+rVV10 at 250 °C its product mostly falls back, so its rate rests on the assumed further step, and would be higher if that is quicker, as when its parts move apart on the metal or one of them desorbs."]}}, "log10_rate_of_the_fastest_reaction_per_site_per_second": {"r²SCAN+rVV10": [0.5, 0.4, 0.4], "rev-vdW-DF2": [1.3, 1.1, 1.0], "optB88-vdW": [1.1, 0.9, 0.8], "spread": [0.8, 0.7, 0.6]}}}, "comparison": {"about": "These are calculated steps on ideal slabs, and no forecast of whether or where a film grows, even where the methods agree. A rule that we built on such steps called 22 of 50 published cases of selective deposition rightly (44%), where always saying “no selectivity” gets 25. What follows comes from the same states as the rates above. The precursor's uptake is how often an empty site gains it for at least a second. Where the bound molecule stays that long, every collision is assumed to count, less any that a calculated saddle before that state turns back. Otherwise it's the collisions times the chance of its likeliest reaction that leaves its central atom there. It has a range where a product can fall back or carry that atom off, or where the whole molecule, if it ignored its neighbours, would fill most sites but leaves within a second, as the further step that uses that state up takes a second or no time. Where r²SCAN+rVV10 has a by-product leave within that second, its calculated exit is the further step, and gives no range. By our own criterion the inhibitor stays where a lone molecule takes the layer's form within 100 s at 100 Pa, and then can't return to the gas within a second. A form that loses an H to a metal, or an acidic one to a bare metallic nitride's N or a metal's adsorbed O (whose hop to the metal is assumed), stays instead unless it's over 0.2 eV uphill in free energy, with that H adsorbed or gone as H₂ at 0.1 Pa, and always where we lack the H's energy. The layer is then taken to be complete, unless heat removes one of its molecules, or takes one over the top of a scission on a metal (other than a β hydrogen's), within a second, which may only thin it, and the precursor then has no rate. Nor has it where a form that wouldn't last crosses such a top, or loses one of two fragments other than H, sooner than it returns to the gas. Otherwise, where no form stays the surface is taken to be clean, though a few molecules may still break there, and where only another form does, whose layer wasn't calculated, the precursor has no rate. A layer is full by our own cut-off on what a further molecule gains, and a missing molecule's site is as it was before the inhibitor came. Further bonds, cross-links and reactions of a molecule's leftover ligands are left out, and only a few sorts of loss were searched. A form that has given off a by-product is assumed not to return, though on a hydroxylated oxide it might, by taking a neighbouring OH's proton.", "the_inhibitor's_fate": {"Ru(0001)": {"note": "These leave out its decomposition, which has no calculated rate.", "r²SCAN+rVV10": ["stays unless it decomposes", "stays unless it decomposes", "stays unless it decomposes"], "rev-vdW-DF2": ["stays unless it decomposes", "stays unless it decomposes", "stays unless it decomposes"], "optB88-vdW": ["stays unless it decomposes", "stays unless it decomposes", "stays unless it decomposes"]}, "H-terminated SiC": {"r²SCAN+rVV10": ["reacts too slowly to stay", "reacts too slowly to stay", "reacts too slowly to stay"], "rev-vdW-DF2": ["reacts too slowly to stay", "reacts too slowly to stay", "reacts too slowly to stay"], "optB88-vdW": ["reacts too slowly to stay", "reacts too slowly to stay", "reacts too slowly to stay"], "HSE06-D3(BJ)": ["reacts too slowly to stay", "reacts too slowly to stay", "reacts too slowly to stay"], "ωB97M-V": ["reacts too slowly to stay", "reacts too slowly to stay", "reacts too slowly to stay"]}}, "log10_of_the_precursor's_uptake_on_Ru(0001)_over_that_on_H-terminated SiC": {"without the inhibitor": {"r²SCAN+rVV10": [22.9, 19.1, 16.4], "rev-vdW-DF2": [22.7, 18.9, 16.2], "optB88-vdW": [19.6, 16.4, 14.2], "spread": [3.3, 2.7, 2.2]}}, "at_250_C": {"the inhibitor": "By r²SCAN+rVV10, on Ru(0001) the inhibitor stays unless it decomposes, and on H-terminated SiC it reacts too slowly to stay. On Ru(0001) one more molecule would still lower the free energy, by about 0.2 eV, so a real layer may be denser, and may block better. On Ru(0001) no rate is given for the layer's loss by heat. The film's own surface is like Ru(0001), so in this model further doses of the inhibitor would fare on the film as they do there.", "without the inhibitor": "By r²SCAN+rVV10, on Ru(0001) the precursor binds by 4.2 eV and stays, and is assumed to be taken up at every collision, which is an upper limit, as any barrier on its way in is left out. On Ru(0001) its bound state already has a bond far longer than in the gas, and so is partly reacted. On H-terminated SiC the precursor is taken up by reacting (Ru(tmm)(CO)₃ → Ru(tmm)(CO)₂* + CO), at under 10^-10 s⁻¹. Its calculated uptake is at least tenfold faster on Ru(0001) by all 3 methods."}}}